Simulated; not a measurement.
{"material": "amorphous SiO₂/largely crystalline HfO₂ with an oxide layer of 75% Al and 25% Ag", "family": "dipole layers between amorphous silica and largely crystalline hafnia", "design": {"dopant": "Al", "codopant": "Ag", "share": 25}, "added_cations_1e14_per_cm2": {"Ag": 1.81, "Al": 5.44}, "method": "Learned potentials made this structure. NEP89 quenched the two films, and PET-MAD relaxed them, and then, with every mass set to 25 u, melted the middle of the stack at 5000 K, held it at 3200 K for 4.5 ps, cooled it to 1400 K in 9 ps and then to 100 K, and relaxed it. r²SCAN at 500 eV (PAW, Γ point, dipole correction) then relaxed it for up to 12 steps, towards 0.12 eV/Å. Atoms tagged 0 stayed where the potentials put them, and those tagged 2 moved as one body. The undoped stacks' and crystalline oxides' values were calculated beforehand in the DFT code, with the same PAW files. A threshold shift is the vacuum step of a blank, which is the same stack with a layer of HfO₂, less this stack's.", "check_against_measurements": "This method missed its check: for six elements, differences between mean shifts were 0.32 V off, where 0.25 was allowed and predicting no change gives 0.44. That supports a large change's direction, and not its size. The other quantities are unchecked. No measured shift was compared for Ag. Measured with Al alone, in other stacks: +40 mV for each 10¹⁴/cm² (Suarez-Segovia et al., IEEE Electron Device Letters), and +0.12 V for 0.56 nm of its oxide (Zheng et al., IEEE Transactions on Electron Devices, 2022).", "limits": "There is no silicon channel, gate metal or fixed charge, and the layer was put at the interface by hand. The potentials have no explicit long-range electrostatics. PET-MAD's energies favour large dipoles more than r²SCAN's do, so it probably exaggerates differences between layers. The slab's free faces can set its gap. The melt's height is fixed by an assumed volume for each oxide, which the added thickness mostly repeats.", "note": "This is one small glass. Its step scatters from glass to glass by 0.6 to 1.2 V, depending on the layer, so only the mean of many is a prediction. A state's shares are as the DFT code divides it among the atoms, and another division would give other shares.", "zero_of_the_shifts": "The blank only adds HfO₂ to HfO₂, which should shift nothing, yet its vacuum step lies 0.26 ± 0.05 V from that of the stack with no layer, for an unknown cause. So the zero of these shifts is unsure by about that much, and those from the blank were mostly more negative than the measured ones.", "threshold_shift_of_all_cells_V": {"mean": -0.353, "standard_error": 0.078, "cells": 125, "mean_from_the_stack_with_no_layer": -0.095}, "r2SCAN": {"vacuum_step_hafnia_less_silica_eV": -1.865, "slab_gap_eV": 2.927, "highest_filled_state_shares": {"O": 0.33, "Si": 0.01, "Hf": 0.01, "Al": 0.01, "Ag": 0.64}, "lowest_empty_state_shares": {"O": 0.41, "Si": 0.0, "Hf": 0.57, "Al": 0.01, "Ag": 0.01}, "threshold_shift_V": 0.949, "largest_force_left_eV_per_angstrom": 0.061, "dopants": {"Ag": {"effective_coordination_number": 4.5, "oxygen_bond_angstrom": 2.418, "share_of_its_oxygens_on_Si": 0.75, "share_of_its_oxygens_on_Hf": 0.38}, "Al": {"effective_coordination_number": 4.01, "oxygen_bond_angstrom": 1.779, "share_of_its_oxygens_on_Si": 0.39, "share_of_its_oxygens_on_Hf": 0.5}}, "Si_O_Si_bridges": 44, "oxygens_on_one_Si": 8, "O_O_bonds": 0}, "structure_from_the_learned_potentials": {"cell_angstrom": [10.5, 10.5, 29.0], "elements": "O O O O O O O O O O Si O O Si O Si O Si Si Si O O Si O Si Si O O O O O O O O O Si Si Si Si O O O O Si Si Si Si O O O O O O Si O Si Si Si O Si Si O O O Si O O O O O O O O O Hf O O Hf O O O O Hf Hf O Hf Hf O O O O O O O Hf Hf Hf O O O Hf O O O O Hf O O O O O Hf Hf O O O O Hf O O O Hf Hf O O Hf Hf O O O Hf O Hf O O Hf Hf O Hf O Hf O O O O O O O Al Al Al O Ag Al O O Ag O O Al Al O", "tags": "111111010110011001101100110001111110100000001100101011010100010101000000212212122222111121121111122112211112221212222211212122112222211111212211111111111111111111", "positions_angstrom": [[1.944, 5.119, 12.01], [3.808, 6.891, 12.742], [9.617, 10.021, 11.126], [1.282, 0.558, 10.239], [10.02, 5.008, 11.18], [0.134, 4.404, 13.773], [4.453, 9.65, 6.973], [9.99, 10.093, 13.94], [8.537, 1.467, 6.525], [8.289, 6.866, 11.042], [3.507, 5.476, 11.963], [7.376, 3.233, 5.212], [0.946, 4.693, 7.214], [3.587, 2.678, 12.545], [5.946, 0.236, 10.915], [6.876, 3.673, 9.135], [5.668, 2.308, 6.737], [5.641, 0.308, 12.525], [1.551, 2.137, 10.513], [7.638, 4.477, 6.253], [7.582, 4.602, 10.212], [6.982, 2.113, 9.563], [7.037, 1.801, 5.997], [3.736, 7.984, 9.032], [6.534, 1.862, 14.988], [10.42, 10.295, 9.756], [4.227, 7.091, 6.626], [0.634, 2.072, 6.805], [2.06, 8.692, 7.107], [8.156, 8.689, 12.803], [4.301, 4.157, 12.514], [3.973, 5.734, 10.425], [6.724, 0.911, 13.634], [0.574, 2.771, 11.667], [8.649, 6.165, 13.661], [10.15, 5.696, 7.237], [7.893, 7.089, 12.629], [1.544, 3.213, 7.543], [5.978, 0.838, 9.384], [6.539, 0.26, 5.62], [0.088, 8.867, 8.939], [5.784, 6.479, 8.602], [7.687, 3.846, 7.751], [4.573, 2.698, 7.863], [5.14, 7.8, 12.466], [4.752, 6.967, 9.745], [0.469, 8.68, 7.357], [9.09, 5.178, 6.112], [5.442, 7.87, 10.873], [5.279, 3.87, 8.777], [5.137, 9.33, 12.999], [10.352, 9.984, 6.581], [4.516, 1.406, 12.786], [9.661, 9.261, 12.561], [9.738, 0.863, 8.712], [0.544, 4.336, 12.208], [5.798, 6.813, 6.995], [8.881, 5.592, 10.237], [4.536, 1.378, 8.819], [9.944, 0.983, 7.111], [3.575, 8.362, 7.443], [6.339, 6.906, 13.05], [6.461, 5.6, 6.166], [0.291, 8.107, 12.802], [6.073, 9.755, 6.836], [5.16, 2.761, 15.224], [9.519, 5.755, 8.731], [6.605, 8.215, 6.684], [3.15, 3.108, 7.202], [6.627, 10.364, 8.252], [1.504, 2.949, 9.131], [10.481, 7.232, 6.84], [4.711, 1.364, 21.971], [3.371, 4.278, 16.14], [1.209, 8.085, 23.36], [1.206, 9.339, 21.777], [10.31, 1.03, 16.371], [6.458, 5.501, 22.26], [2.538, 2.651, 13.765], [1.211, 6.614, 21.973], [6.457, 4.126, 23.73], [8.205, 9.341, 21.778], [9.958, 5.502, 22.26], [4.71, 2.834, 23.362], [6.516, 7.966, 19.81], [1.137, 3.944, 19.657], [10.008, 1.278, 18.376], [9.824, 5.166, 19.987], [8.208, 6.616, 21.97], [6.579, 5.241, 19.989], [4.605, 5.183, 18.224], [1.212, 4.088, 21.78], [4.709, 7.67, 18.066], [6.45, 10.455, 20.105], [2.951, 6.524, 18.505], [1.26, 9.099, 19.596], [3.012, 1.368, 18.451], [2.96, 1.686, 23.788], [2.958, 4.127, 23.739], [1.472, 7.815, 17.886], [8.301, 3.774, 19.766], [9.954, 1.687, 23.788], [2.96, 6.937, 23.788], [1.769, 9.39, 15.35], [8.237, 10.481, 18.243], [6.365, 6.498, 18.362], [1.202, 5.348, 18.172], [6.458, 9.377, 23.736], [8.209, 1.369, 21.962], [4.709, 6.616, 21.969], [2.946, 0.009, 20.104], [9.956, 0.251, 22.261], [4.775, 3.814, 19.727], [6.457, 6.935, 23.787], [9.958, 6.937, 23.786], [4.715, 9.34, 21.775], [4.706, 4.089, 21.779], [2.958, 0.251, 22.26], [2.979, 7.952, 19.942], [8.381, 2.777, 17.889], [1.208, 1.364, 21.977], [4.739, 9.114, 19.656], [4.71, 8.085, 23.36], [10.05, 10.429, 20.066], [2.959, 9.378, 23.729], [8.208, 2.835, 23.356], [6.44, 1.142, 18.355], [4.833, 2.614, 17.955], [8.209, 4.093, 21.774], [6.463, 1.684, 23.785], [8.208, 8.086, 23.361], [9.957, 4.129, 23.732], [6.461, 0.249, 22.26], [1.357, 10.48, 18.085], [9.9, 2.62, 20.001], [10.242, 6.708, 17.644], [8.29, 9.003, 19.616], [6.517, 2.654, 19.828], [1.208, 2.837, 23.365], [2.751, 1.414, 16.348], [2.959, 5.499, 22.265], [9.954, 9.378, 23.733], [10.036, 7.952, 19.44], [2.917, 5.268, 20.142], [3.025, 2.397, 11.066], [7.785, 2.907, 15.051], [3.063, 2.773, 19.902], [9.412, 5.046, 16.365], [9.863, 5.677, 14.743], [3.272, 2.758, 15.325], [1.402, 0.263, 16.249], [6.642, 4.775, 16.927], [8.404, 10.202, 15.533], [0.572, 8.568, 14.498], [1.196, 2.49, 18.286], [8.185, 7.261, 17.906], [10.172, 2.071, 14.271], [10.5, 7.185, 15.548], [4.702, 0.063, 18.246], [8.112, 3.874, 16.462], [4.978, 4.035, 16.741], [6.609, 0.914, 16.311]]}, "structure_after_r2SCAN": {"cell_angstrom": [10.5, 10.5, 29.0], "elements": "O O O O O O O O O O Si O O Si O Si O Si Si Si O O Si O Si Si O O O O O O O O O Si Si Si Si O O O O Si Si Si Si O O O O O O Si O Si Si Si O Si Si O O O Si O O O O O O O O O Hf O O Hf O O O O Hf Hf O Hf Hf O O O O O O O Hf Hf Hf O O O Hf O O O O Hf O O O O O Hf Hf O O O O Hf O O O Hf Hf O O Hf Hf O O O Hf O Hf O O Hf Hf O Hf O Hf O O O O O O O Al Al Al O Ag Al O O Ag O O Al Al O", "tags": "111111010110011001101100110001111110100000001100101011010100010101000000212212122222111121121111122112211112221212222211212122112222211111212211111111111111111111", "positions_angstrom": [[2.049, 5.013, 11.902], [3.931, 6.769, 12.745], [9.704, 9.972, 11.128], [1.351, 0.498, 10.149], [10.086, 4.837, 11.08], [0.302, 4.338, 13.662], [4.453, 9.65, 6.973], [10.412, 9.903, 13.819], [8.537, 1.467, 6.525], [8.432, 6.784, 11.141], [3.6, 5.401, 11.89], [7.376, 3.233, 5.212], [0.946, 4.693, 7.214], [3.758, 2.603, 12.436], [5.985, 0.113, 10.838], [6.876, 3.673, 9.135], [5.668, 2.308, 6.737], [5.788, 0.207, 12.447], [1.642, 2.059, 10.455], [7.638, 4.477, 6.253], [7.577, 4.614, 10.209], [6.968, 2.118, 9.593], [7.037, 1.801, 5.997], [3.736, 7.984, 9.032], [7.042, 1.705, 14.732], [10.441, 10.287, 9.733], [4.227, 7.091, 6.626], [0.634, 2.072, 6.805], [2.06, 8.692, 7.107], [8.385, 8.601, 12.888], [4.454, 4.085, 12.348], [3.97, 5.724, 10.355], [7.019, 0.77, 13.384], [0.701, 2.651, 11.656], [8.768, 6.102, 13.794], [10.15, 5.696, 7.237], [8.044, 7.016, 12.723], [1.544, 3.213, 7.543], [5.978, 0.838, 9.384], [6.539, 0.26, 5.62], [0.088, 8.867, 8.939], [5.784, 6.479, 8.602], [7.687, 3.846, 7.751], [4.573, 2.698, 7.863], [5.247, 7.718, 12.478], [4.759, 6.969, 9.731], [0.469, 8.68, 7.357], [9.09, 5.178, 6.112], [5.514, 7.779, 10.885], [5.279, 3.87, 8.777], [5.247, 9.262, 12.98], [10.352, 9.984, 6.581], [4.722, 1.362, 12.732], [9.881, 9.108, 12.488], [9.738, 0.863, 8.712], [0.65, 4.241, 12.105], [5.798, 6.813, 6.995], [8.925, 5.533, 10.239], [4.536, 1.378, 8.819], [9.944, 0.983, 7.111], [3.575, 8.362, 7.443], [6.473, 6.881, 13.094], [6.461, 5.6, 6.166], [0.494, 7.912, 12.597], [6.073, 9.755, 6.836], [5.706, 2.648, 14.996], [9.519, 5.755, 8.731], [6.605, 8.215, 6.684], [3.15, 3.108, 7.202], [6.627, 10.364, 8.252], [1.504, 2.949, 9.131], [10.481, 7.232, 6.84], [5.426, 1.109, 21.654], [3.968, 4.13, 16.015], [1.924, 7.83, 23.043], [1.921, 9.084, 21.46], [11.016, 0.828, 16.103], [7.173, 5.246, 21.943], [2.806, 2.621, 13.736], [1.926, 6.358, 21.656], [7.172, 3.871, 23.413], [8.92, 9.086, 21.46], [10.673, 5.247, 21.943], [5.426, 2.578, 23.045], [7.176, 7.714, 19.551], [1.855, 3.685, 19.345], [10.707, 1.034, 18.077], [10.503, 4.956, 19.637], [8.923, 6.361, 21.653], [7.294, 5.005, 19.692], [5.313, 4.974, 17.971], [1.927, 3.833, 21.463], [5.405, 7.446, 17.751], [7.177, 10.2, 19.796], [3.638, 6.266, 18.18], [1.964, 8.851, 19.283], [3.719, 1.112, 18.161], [3.675, 1.431, 23.471], [3.673, 3.872, 23.422], [2.141, 7.564, 17.592], [8.994, 3.555, 19.444], [10.669, 1.432, 23.47], [3.675, 6.682, 23.471], [2.339, 9.206, 14.923], [8.923, 10.24, 17.926], [7.051, 6.288, 18.072], [1.899, 5.096, 17.893], [7.173, 9.122, 23.419], [8.924, 1.114, 21.645], [5.424, 6.361, 21.652], [3.639, -0.248, 19.799], [10.671, -0.004, 21.944], [5.473, 3.576, 19.43], [7.172, 6.68, 23.47], [10.673, 6.682, 23.469], [5.43, 9.085, 21.458], [5.421, 3.834, 21.462], [3.673, -0.004, 21.943], [3.678, 7.696, 19.623], [9.028, 2.497, 17.59], [1.923, 1.109, 21.66], [5.426, 8.861, 19.341], [5.425, 7.83, 23.043], [10.761, 10.191, 19.747], [3.674, 9.123, 23.412], [8.924, 2.58, 23.039], [7.143, 0.932, 18.079], [5.52, 2.397, 17.679], [8.924, 3.838, 21.457], [7.178, 1.429, 23.468], [8.923, 7.831, 23.044], [10.672, 3.874, 23.415], [7.176, -0.006, 21.943], [2.072, 10.215, 17.757], [10.589, 2.402, 19.681], [10.904, 6.465, 17.472], [8.961, 8.747, 19.302], [7.22, 2.418, 19.554], [1.924, 2.582, 23.048], [3.443, 1.174, 16.073], [3.674, 5.244, 21.948], [10.668, 9.123, 23.416], [10.737, 7.707, 19.21], [3.621, 5.019, 19.831], [3.129, 2.261, 11.002], [8.335, 2.698, 14.764], [3.766, 2.52, 19.613], [9.974, 4.864, 16.251], [10.176, 5.637, 14.638], [3.799, 2.639, 15.162], [2.086, 0.034, 15.928], [7.302, 4.534, 16.681], [8.915, 9.906, 15.447], [1.016, 8.406, 14.242], [1.905, 2.232, 18.002], [8.852, 7.126, 17.686], [10.677, 1.862, 14.071], [10.986, 7.062, 15.365], [5.409, -0.164, 17.969], [8.74, 3.614, 16.193], [5.623, 3.845, 16.481], [7.171, 0.75, 16.041]]}, "run_times": ["melt and quench of 2 cells with the learned potential PET-MAD, 64 runs (162 atoms): 2,179 to 6,500 s each on 4 vCPUs (AMD EPYC, Intel Xeon).", "r²SCAN relaxation, 127 runs (162 atoms): 92 to 948 s each on 16 vCPUs (AMD EPYC, Intel Xeon).", "HSE06 single point, 4 runs (162 atoms): 328 to 1,134 s each on 16 vCPUs (AMD EPYC, Intel Xeon)."]}